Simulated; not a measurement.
{"formula": "Pb3ZrTi2O9", "space_group": "Cm", "property": "phonon spectrum", "method": {"name": "harmonic phonons by finite displacements in r²SCAN", "program": "The DFT code for the forces and phonopy 4.13 for the interpolation, with our own scripts for the force constants and sums", "known_error": "In our tests of r²SCAN on insulators without moments, the highest optical frequency at Γ, without any longitudinal shift, was typically 1.3% from the measured one (91 crystals) and the entropy at 298 K 1.2% (62), with nine in ten within about 6 and 4%, but one soft polar mode was 30% too low."}, "notes": ["The force constants are from frozen waves at 6 distinct wavevectors, on a superlattice that is at least 11 Å across.", "The LO–TO splitting is from Born charges and ε∞ found by perturbation theory with r²SCAN.", "The optical frequencies at Γ are without the shift of the longitudinal modes.", "The sums over the modes are given whether or not the crystal survives to each temperature, and leave out anharmonicity and thermal expansion.", "An instability between the calculated wavevectors could be missed, as could a weak one to a uniform strain.", "The Debye temperature is that of a Debye spectrum with the same mean frequency, and can lie far from the usual one, which rests on the sound waves.", "Wavevectors q are in the reciprocal axes of the conventional cell.", "The vibrations are calculated without spin–orbit coupling, which can shift them with such heavy atoms.", "The remaining notes are on the crystal's structure and ground state.", "The gap in r²SCAN is typically 20 to 30% too narrow, by our tests."], "caution": "Some of these results are doubtful; see the notes after them.", "structure": {"cell": {"a": 10.277, "b": 5.603, "c": 7.035, "beta": 85.87}, "sites": [["Pb", "2a", 0, 0, 0], ["Pb", "2a", 0.3346, 0, 0.3257], ["Pb", "2a", 0.6577, 0, 0.6918], ["Zr", "2a", 0.976, 0, 0.4957], ["Ti", "2a", 0.3055, 0, 0.8242], ["Ti", "2a", 0.6511, 0, 0.1651], ["O", "2a", 0.1192, 0, 0.6615], ["O", "2a", 0.4409, 0, -0.0332], ["O", "2a", 0.7878, 0, 0.3039], ["O", "4b", 0.0345, 0.2623, 0.297], ["O", "4b", 0.1962, 0.2527, -0.0254], ["O", "4b", 0.358, 0.2449, 0.6414]], "relaxed_in": "r²SCAN", "starting_structure": "a calculated one from the Materials Project"}, "values": {"has_imaginary_modes": false, "highest_frequency_cm-1": 823, "optical_frequencies_at_gamma_cm-1": [34, 49, 55, 64, 69, 72, 78, 88, 132, 142, 146, 154, 160, 181, 199, 208, 212, 219, 241, 256, 269, 286, 297, 306, 314, 320, 328, 352, 355, 364, 372, 412, 431, 461, 505, 509, 519, 593, 636, 658, 789, 808], "highest_longitudinal_frequency_at_gamma_cm-1": 821, "frequencies_at_zone_boundary_cm-1": {"q = (1, 0, 0)": [23, 40, 47, 49, 53, 58, 75, 79, 81, 98, 144, 148, 158, 161, 191, 194, 199, 205, 209, 224, 225, 234, 264, 264, 279, 288, 298, 315, 328, 329, 331, 375, 383, 416, 427, 460, 464, 504, 522, 546, 609, 613, 761, 775, 816], "q = (1/2, 1/2, 0)": [25, 50, 54, 56, 64, 69, 72, 78, 79, 99, 134, 152, 156, 161, 166, 192, 202, 220, 226, 237, 259, 264, 271, 284, 289, 301, 306, 312, 331, 337, 346, 355, 401, 418, 439, 450, 477, 492, 500, 579, 623, 625, 737, 765, 796], "q = (1/2, 1/2, 1/2)": [36, 51, 55, 57, 65, 71, 72, 74, 101, 132, 139, 144, 163, 171, 185, 196, 202, 222, 228, 238, 246, 257, 265, 285, 291, 302, 308, 318, 329, 331, 347, 358, 366, 413, 422, 467, 479, 495, 502, 577, 620, 630, 707, 781, 800], "q = (0, 0, 1/2)": [37, 44, 45, 53, 57, 59, 72, 79, 87, 92, 120, 124, 130, 144, 145, 146, 188, 201, 210, 221, 240, 256, 272, 273, 291, 292, 302, 324, 325, 325, 346, 368, 374, 412, 419, 436, 463, 507, 522, 593, 600, 641, 744, 773, 816], "q = (1, 0, 1/2)": [39, 40, 47, 55, 56, 73, 76, 80, 101, 127, 144, 149, 155, 164, 174, 183, 187, 191, 209, 211, 222, 238, 257, 269, 283, 295, 303, 312, 327, 327, 335, 351, 372, 448, 455, 462, 462, 506, 507, 521, 588, 638, 750, 786, 817]}, "dispersion_cm-1": {"(ζ, 0, 0)": {"ζ = 0": [0, 0, 0, 39, 49, 55, 65, 72, 72, 78, 96, 132, 143, 146, 154, 168, 181, 199, 208, 212, 234, 256, 269, 283, 286, 297, 306, 314, 322, 328, 353, 364, 368, 410, 430, 453, 461, 509, 519, 520, 612, 636, 745, 791, 817], "ζ = 1/2*": [13, 30, 44, 49, 55, 60, 68, 76, 80, 94, 115, 120, 154, 166, 166, 184, 185, 196, 207, 220, 237, 246, 269, 278, 279, 290, 301, 308, 312, 331, 358, 374, 380, 394, 441, 453, 463, 506, 522, 534, 607, 629, 753, 779, 820], "ζ = 1": [23, 40, 47, 49, 53, 58, 75, 79, 81, 98, 144, 148, 158, 161, 191, 194, 199, 205, 209, 224, 225, 234, 264, 264, 279, 288, 298, 315, 328, 329, 331, 375, 383, 416, 427, 460, 464, 504, 522, 546, 609, 613, 761, 775, 816]}, "(0, ζ, 0)": {"ζ = 0": [0, 0, 0, 34, 53, 58, 64, 69, 78, 88, 114, 133, 142, 146, 154, 160, 181, 199, 212, 219, 241, 256, 269, 283, 292, 304, 314, 320, 320, 352, 355, 360, 372, 412, 422, 431, 461, 505, 515, 593, 636, 658, 680, 789, 808], "ζ = 1/2*": [24, 48, 55, 58, 62, 69, 72, 78, 78, 124, 135, 143, 152, 162, 167, 185, 199, 216, 235, 244, 252, 258, 267, 281, 293, 300, 312, 314, 328, 342, 348, 369, 377, 428, 440, 452, 476, 492, 498, 578, 622, 628, 731, 774, 791], "ζ = 1": [23, 40, 47, 49, 53, 58, 75, 79, 81, 98, 144, 148, 158, 161, 191, 194, 199, 205, 209, 224, 225, 234, 264, 264, 279, 288, 298, 315, 328, 329, 331, 375, 383, 416, 427, 460, 464, 504, 522, 546, 609, 613, 761, 775, 816]}, "(0, 0, ζ)": {"ζ = 0": [0, 0, 0, 49, 49, 55, 64, 72, 75, 79, 115, 132, 145, 146, 154, 165, 181, 199, 208, 215, 237, 256, 269, 286, 294, 297, 306, 319, 328, 342, 352, 364, 368, 410, 416, 436, 461, 509, 519, 585, 603, 638, 736, 790, 809], "ζ = 1/4*": [28, 29, 47, 50, 58, 59, 64, 72, 83, 86, 115, 122, 141, 143, 151, 157, 169, 207, 213, 225, 237, 262, 270, 277, 285, 288, 311, 324, 324, 336, 348, 368, 370, 411, 417, 436, 462, 508, 521, 588, 602, 640, 739, 781, 813], "ζ = 1/2": [37, 44, 45, 53, 57, 59, 72, 79, 87, 92, 120, 124, 130, 144, 145, 146, 188, 201, 210, 221, 240, 256, 272, 273, 291, 292, 302, 324, 325, 325, 346, 368, 374, 412, 419, 436, 463, 507, 522, 593, 600, 641, 744, 773, 816]}}, "density_of_states": {"bin_width_cm-1": 50, "percent_of_modes": [6, 14, 7, 10, 10, 11, 11, 5, 5, 5, 4, 2, 4, 0, 2, 3, 2]}, "mean_frequency_cm-1": 297, "mean_frequency_by_element_cm-1": {"Pb": 71, "Zr": 226, "Ti": 318, "O": 375}, "debye_temperature_of_the_mean_frequency_K": 569, "widest_gap_cm-1": 22, "branch_groups": [{"branches": 42, "range_cm-1": [0, 658], "kinetic_energy_percent": {"O": 58, "Pb": 21, "Ti": 14}}, {"branches": 3, "range_cm-1": [680, 823], "kinetic_energy_percent": {"O": 89}}], "zero_point_energy_meV_per_atom": 55.2, "vibrational_free_energy_meV_per_atom": {"50 K": 55, "100 K": 51, "200 K": 37, "298 K": 15, "600 K": -93, "1000 K": -292}, "vibrational_entropy_J_per_K_mol_atoms": {"50 K": 3.5, "100 K": 8.8, "200 K": 18.3, "298 K": 25.8, "600 K": 41.4, "1000 K": 53.7}, "isochoric_heat_capacity_J_per_K_mol_atoms": {"50 K": 5.2, "100 K": 10.4, "200 K": 17.2, "298 K": 20.4, "600 K": 23.5, "1000 K": 24.4}, "isochoric_specific_heat_at_298_K_J_per_g_K": 0.321, "mean_on_site_force_constant_N_per_m": {"Pb": 95, "Zr": 359, "Ti": 361, "O": 167}, "rms_displacement_along_one_axis_at_298_K_Å": null, "rms_displacement_along_one_axis_at_0_K_Å": null, "rms_displacement_by_axis_at_298_K_Å": null}, "ground_state": {"method": "r²SCAN", "program": "dft", "energy_above_hull_meV_per_atom": 20, "magnetic_order": "none"}, "notes_on_the_results": {"notes": ["No mode is imaginary at the wavevectors that were calculated. Between them the interpolation dips to 8i cm⁻¹ in a few modes, which is probably its own error. Calculated directly at q = (1/4, 0, 0), where it gave 6i, the lowest mode is 12 cm⁻¹.", "The zone's boundary is listed only where a wave doubles the cell. The softest mode there has 94% of its kinetic energy on Pb, and moves the atoms mostly along c. Pb moves furthest.", "The displacements are unsettled and may be far off, and the sums at 50 to 200 K are less sure than the rest, since they rest on the longest waves, which the interpolation makes too soft.", "The dispersion's lines are in the reciprocal axes of the conventional cell, and run from Γ up to the wave that doubles the primitive cell. A point with * is interpolated, which is least sure for the lowest branches, and can make a real mode imaginary. At ζ = 0 the longitudinal modes have their shift for that direction. Here the interpolation may well make the lowest modes too soft."]}, "run_times": {"this_property": ["r²SCAN single point, 257 runs: from 8 s (15 atoms, 128 k-points) to 3.1 min (120 atoms, 18 k-points) on 16 vCPUs (AMD EPYC), summing to 2.4 h.", "r²SCAN single point (15 atoms, 144 k-points): 25 s on 4 vCPUs (AMD EPYC).", "r²SCAN DFPT permittivity and Born charges with their ground state (15 atoms, 48 k-points, further k-points of its own for the field's response): 21 s on 16 vCPUs (AMD EPYC).", "phonopy, phonon spectrum and thermal properties from given force constants (15 atoms): 8 s on 4 vCPUs (AMD EPYC).", "phonopy, phonon density of states from given force constants (15 atoms): 4 s on 4 vCPUs (AMD EPYC).", "phonopy, phonon dispersion from given force constants (15 atoms): 2 s on 4 vCPUs (AMD EPYC).", "Together these used 39 vCPU-hours."]}}